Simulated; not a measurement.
{"material": "amorphous Al₂O₃", "defect": "Ta in place of Al", "method": "These results are calculated by density functional theory, in the hybrid HSE06 unless a key names another functional. The film is modelled by 6 periodic cells, with no surface, which were chosen from 8 for a low energy and a wide gap. First the learned potential PET-MAD-S 1.6 quenched them from the melt at about 60 K/ps, with springs to keep hot anions from pairing. r²SCAN then aged each by keeping whichever of over 100 local disturbances lowered it, and r²SCAN+rVV10 relaxed it to zero stress. Plain r²SCAN then relaxed its atoms once more. Each site is a random Al atom of a cell. The film only relaxes about the defect, and isn't melted or annealed with it, so an impurity that was there during growth may be bonded otherwise. Our plane-wave PAW DFT code relaxed each charge at fixed volume and spin, first in r²SCAN (500 eV) from distorted starts and from the neighbouring charges' structures, and then in HSE06 (450 eV) from the best of those, at the k-point (¼, ¼, ¼), with Γ too for the band edges. Spin–orbit coupling and zero-point motion are left out. Charged cells have Kumagai and Oba's correction, and vertical levels that of Gake et al., both in our own code, with the film's dielectric constants from perturbation theory in r²SCAN, at Γ in one to three of its cells.", "known_error": "In our tests, mostly on vacancies, H and main-group guests in oxides and nitrides, a site's thermodynamic level in HSE06 moved by 0.05 eV in VASP at the same structures (root mean square), by 0.2 in a cell four times as large, and by 0.2 with 60% more starts, which moved a mean of six sites by 0.1. Most hardly moved, and a few by 1 eV or more. Those starts moved HSE06's vertical levels by 0.4 eV, and formation energies in both HSE06 and r²SCAN by 0.2, apart from two sites in Si₃N₄. Where we compared them, HSE06's gaps of such cells lay from about 1.5 eV under measured ones (SiO₂ and AlN) to about 1 over (Nb₂O₅), so whether a level near an edge is in a real film's gap isn't settled.", "check_against_measurements": "In HSE06, eleven vertical levels in amorphous oxides were 0.9 eV from measured absorption, photoemission and detrapping energies (root mean square), which misses our bar of 0.6, though an absorption also has the attraction that these leave out. The error in a change was 1.2 eV, against 2.1 for predicting none. HSE06's thermodynamic levels in two silicate glasses failed against redox potentials in melts: under 80% of pairs were in order, and changes were worse than predicting none. A melt compensates each charge and these cells don't, and the errors follow the defect's charge, by about 1 eV for each unit.", "definitions": "A level is the Fermi level at which two relaxed charges are equal in energy, whatever barrier lies between them. A vertical level keeps the atoms of its first charge, and has no attraction between electron and hole. Each method's edges are its own highest filled and lowest empty levels of the same cell with nothing added. They can be tail states, and they and the film's own traps can lie on the miscoordinated atoms that a fast quench leaves. U is the level at which a charge gains an electron less that at which it loses one. It is given only at sites where every carrier is on or beside the defect, and the spin on the Ta changes in both steps with no bond between anions made or broken, so its mean needn't be the difference of the mean levels. A carrier counts as spread if under about half of it lies in a sphere of 15 atoms' volume. So small a cell can't hold a shallow, hydrogen-like state. A state with no unpaired electron is spin-restricted. Each method has its own state of each charge, which is the lowest that it found, except that one with a spread carrier has to be 0.7 eV lower to count, and one with a carrier trapped elsewhere 0.5 eV. Charges that weren't tried can be lower, as the film itself can trap further carriers. A bond is any contact within 0.45 Å of the covalent radii's sum that no third atom bridges at over 80°. Formation energies have the Fermi level at the method's own valence edge, and exchange atoms with bcc Ta and fcc Al. They leave out what the glass itself gained, where undoing the defect shows a gain. If the Ta held all the change, its formal valence would be the charge plus 3. An atom's spin or share is that in its Voronoi cell.", "charges_tried": ["+2", "+1", "0", "−1"], "site": "1 of 6", "place_angstrom": [7.81, 3.78, 6.49], "bonds_of_the_Al_that_was_there_in_r2scan": "O at 1.78, O at 1.83, O at 1.85, O at 1.86, O at 1.86 Å", "the_host_cells_atoms_by_number_of_bonds_in_r2scan": {"Al": {"4": 16, "5": 25, "6": 3}, "O": {"3": 57, "4": 9}}, "structure_before_relaxing_made_from_the_r2scan_host": {"lattice_angstrom": [[10.449, 0.259, -0.019], [0.262, 10.756, 0.165], [-0.018, 0.166, 10.526]], "positions_angstrom": {"Al1": [6.58, 10.98, 6.12], "Al2": [1.52, 3.31, 2.31], "Al3": [10.37, 10.93, 10.51], "Al4": [8.77, 9.14, 6.63], "Al5": [0.96, 8.06, 4.69], "Al6": [7.98, 6.15, 5.68], "Al7": [7.41, 5.79, 0.95], "Al8": [1.61, 1.05, 4.25], "Al9": [8.69, 9.91, 3.99], "Al10": [6.87, 8.11, 9.58], "Al11": [3.22, 6.97, 6.41], "Al12": [0.59, 3.12, 9.96], "Al13": [7.49, 10.69, 8.89], "Al14": [1.97, 8.17, 0.34], "Al15": [9.69, 1.61, 2.25], "Al16": [3.84, 7.44, 8.91], "Al17": [6.01, 8.2, 6.85], "Al18": [8.77, 5.45, 8.91], "Al19": [4.64, 2.1, 4.0], "Al20": [2.36, 0.94, 8.54], "Al21": [9.95, 7.95, 9.27], "Al22": [9.3, 7.01, 3.03], "Al23": [0.28, 5.63, 0.72], "Al24": [6.92, 1.86, 1.5], "Al25": [3.53, 3.02, 10.41], "Al26": [8.29, 2.46, 8.82], "Al27": [2.07, 0.73, 1.0], "Al28": [0.48, 2.52, 6.94], "Al29": [1.43, 8.69, 7.69], "Al30": [2.34, 6.33, 3.1], "Al31": [4.79, 7.46, 1.51], "Al32": [3.37, 9.71, 3.6], "Al33": [5.03, 2.28, 7.23], "Al34": [3.55, 10.23, 6.75], "Al35": [7.92, 4.07, 3.42], "Al36": [2.69, 4.0, 5.0], "Al37": [4.94, 5.2, 5.42], "Al38": [5.03, 4.35, 2.28], "Al39": [3.0, 4.25, 7.91], "Al40": [9.11, 1.53, 5.36], "Al41": [6.05, 3.78, 9.64], "Al42": [5.94, 10.16, 3.1], "Al43": [8.3, 9.64, 1.15], "O44": [1.94, 4.58, 3.37], "O45": [7.37, 9.26, 7.85], "O46": [2.87, 2.28, 4.47], "O47": [5.61, 1.81, 5.51], "O48": [8.24, 3.07, 4.85], "O49": [7.26, 5.09, 9.97], "O50": [0.45, 1.38, 5.6], "O51": [5.01, 6.96, 5.99], "O52": [10.07, 8.86, 7.75], "O53": [2.48, 8.13, 3.67], "O54": [6.75, 4.95, 2.36], "O55": [8.8, 0.74, 9.12], "O56": [8.7, 5.3, 7.07], "O57": [3.09, 5.77, 5.11], "O58": [8.58, 5.74, 4.06], "O59": [0.42, 1.44, 0.49], "O60": [3.13, 1.2, 10.1], "O61": [4.38, 0.35, 3.52], "O62": [6.9, 3.4, 7.97], "O63": [2.2, 10.81, 2.81], "O64": [1.96, 10.34, 7.85], "O65": [0.55, 2.14, 3.14], "O66": [9.4, 3.76, 9.33], "O67": [7.03, 10.84, 1.94], "O68": [7.63, 7.79, 6.01], "O69": [8.44, 10.92, 6.26], "O70": [6.68, 4.94, 5.61], "O71": [0.93, 1.95, 8.52], "O72": [2.21, 3.86, 9.5], "O73": [0.57, 3.97, 1.0], "O74": [9.1, 6.2, 1.45], "O75": [1.55, 7.63, 6.25], "O76": [3.39, 8.48, 7.52], "O77": [3.28, 6.01, 8.01], "O78": [5.64, 2.51, 2.51], "O79": [9.16, 0.23, 1.28], "O80": [1.66, 3.81, 6.61], "O81": [7.11, 9.7, 10.31], "O82": [8.29, 7.22, 9.16], "O83": [4.59, 4.06, 4.02], "O84": [6.38, 7.2, 0.72], "O85": [4.09, 6.06, 2.31], "O86": [1.51, 6.75, 1.33], "O87": [4.86, 3.98, 0.5], "O88": [5.26, 9.76, 6.36], "O89": [4.51, 3.19, 8.81], "O90": [9.11, 2.58, 7.05], "O91": [0.46, 6.75, 3.66], "O92": [5.56, 7.6, 8.55], "O93": [9.7, 9.16, 10.57], "O94": [8.35, 2.8, 2.16], "O95": [4.81, 8.87, 2.59], "O96": [3.57, 1.15, 7.28], "O97": [8.56, 8.64, 2.68], "O98": [4.19, 3.9, 6.51], "O99": [6.98, 2.36, 10.28], "O100": [3.71, 7.99, 10.61], "O101": [1.62, 10.07, 10.91], "O102": [6.21, 0.95, 7.76], "O103": [2.65, 10.26, 5.2], "O104": [9.19, 0.72, 3.74], "O105": [2.79, 2.45, 1.48], "O106": [7.01, 10.05, 4.48], "O107": [9.82, 9.03, 5.05], "O108": [10.35, 6.18, 9.54], "O109": [1.44, 7.9, 9.27], "Ta110": [7.81, 3.78, 6.49]}}, "gap_in_hse06_ev": 5.67, "gap_in_r2scan_ev": 4.57, "levels": [{"charges": "+2/+1", "above_valence_edge_in_hse06_ev": 3.71, "below_conduction_edge_in_hse06_ev": 1.96, "above_valence_edge_in_r2scan_ev": 2.83}, {"charges": "+1/0", "above_valence_edge_in_hse06_ev": 4.23, "below_conduction_edge_in_hse06_ev": 1.44, "above_valence_edge_in_r2scan_ev": 3.47}, {"charges": "0/−1", "above_valence_edge_in_hse06_ev": 5.34, "below_conduction_edge_in_hse06_ev": 0.33, "above_valence_edge_in_r2scan_ev": 4.44}], "vertical_levels": [{"from_charge": "+2", "to_charge": "+1", "above_valence_edge_in_hse06_ev": 4.95, "below_conduction_edge_in_hse06_ev": 0.72}, {"from_charge": "+1", "to_charge": "+2", "above_valence_edge_in_hse06_ev": 2.09, "below_conduction_edge_in_hse06_ev": 3.58}, {"from_charge": "+1", "to_charge": "0", "above_valence_edge_in_hse06_ev": 5.78, "below_conduction_edge_in_hse06_ev": -0.11, "notes_on_hse06": ["Here it lies within the conduction band."]}, {"from_charge": "0", "to_charge": "+1", "above_valence_edge_in_hse06_ev": 2.2, "below_conduction_edge_in_hse06_ev": 3.47}, {"from_charge": "0", "to_charge": "−1", "above_valence_edge_in_hse06_ev": 6.53, "below_conduction_edge_in_hse06_ev": -0.86, "notes_on_hse06": ["Here it lies within the conduction band."]}, {"from_charge": "−1", "to_charge": "0", "above_valence_edge_in_hse06_ev": 3.74, "below_conduction_edge_in_hse06_ev": 1.93}], "u_by_charge_in_hse06_ev": {"+1": 0.52, "0": 1.11}, "states_in_hse06": [{"charge": "+2", "unpaired_electrons": 0, "lowest_of_the_charges_tried_at_fermi_levels": "below 3.71 eV", "formation_energy_in_r2scan_ev": -1.75, "correction_included_in_hse06_ev": 1.16, "bonds_of_the_added_Ta": "O at 1.88, O at 1.91, O at 1.92, O at 1.96, O at 2.04, O at 2.33 Å", "unpaired_electrons_tried_in_either_method": [0], "starts": {"HSE06": 1, "r²SCAN": 9}, "largest_force_ev_per_angstrom": 0.021, "relaxed_positions_of_atoms_that_moved_over_0.15_angstrom": {"Al1": [6.7, 10.93, 6.29], "Al10": [6.81, 8.01, 9.68], "Al15": [9.84, 1.6, 2.16], "Al19": [4.79, 2.15, 4.1], "Al24": [7.19, 1.56, 1.54], "Al26": [8.3, 2.44, 9.1], "Al30": [2.24, 6.41, 2.98], "Al33": [4.96, 2.24, 7.42], "Al35": [7.53, 3.56, 3.2], "Al38": [4.93, 4.63, 2.32], "Al40": [9.28, 1.45, 5.2], "Al41": [6.05, 3.72, 9.9], "Al42": [5.97, 10.16, 3.25], "O45": [7.36, 9.45, 7.64], "O47": [5.9, 2.04, 5.71], "O48": [8.29, 2.94, 4.69], "O56": [8.48, 5.2, 7.08], "O61": [4.46, 0.43, 3.65], "O62": [6.95, 3.34, 8.18], "O67": [6.99, 10.63, 1.95], "O69": [8.58, 11.02, 6.24], "O78": [6.2, 2.34, 2.88], "O79": [8.98, 0.32, 1.16], "O87": [4.84, 3.88, 0.7], "O89": [4.62, 3.12, 8.99], "O94": [8.51, 2.74, 2.0], "O98": [4.3, 3.9, 6.68], "O104": [9.32, 0.62, 3.61], "Ta110": [7.55, 3.52, 6.41]}}, {"charge": "+1", "unpaired_electrons": 1, "carriers": "on or beside the defect", "lowest_of_the_charges_tried_at_fermi_levels": "above 3.71 eV and below 4.23 eV", "formation_energy_in_r2scan_ev": 1.08, "correction_included_in_hse06_ev": 0.42, "bonds_of_the_added_Ta": "O at 1.93, O at 1.93, O at 2.00, O at 2.03, O at 2.18, O at 2.39 Å", "atoms_with_most_spin": [{"atom": "Ta110", "spin": 0.65}], "unpaired_electrons_tried_in_either_method": [1], "starts": {"HSE06": 1, "r²SCAN": 11}, "largest_force_ev_per_angstrom": 0.059, "relaxed_positions_of_atoms_that_moved_over_0.15_angstrom": {"Al26": [8.32, 2.47, 9.05], "Al40": [9.2, 1.48, 5.25], "Al41": [6.06, 3.76, 9.83], "O45": [7.34, 9.4, 7.68], "O47": [5.78, 1.92, 5.56], "O48": [8.27, 2.95, 4.67], "O56": [8.5, 5.22, 7.11], "O62": [7.04, 3.51, 8.31], "O70": [6.6, 4.99, 5.46], "O104": [9.3, 0.64, 3.67], "Ta110": [7.38, 3.49, 6.41]}}, {"charge": "0", "unpaired_electrons": 0, "carriers": "on or beside the defect", "lowest_of_the_charges_tried_at_fermi_levels": "above 4.23 eV and below 5.34 eV", "formation_energy_in_r2scan_ev": 4.55, "bonds_of_the_added_Ta": "O at 1.90, O at 1.94, O at 1.96, O at 2.03, O at 2.13, Al at 2.75 Å", "other_minima": [{"uncorrected_energy_over_this_in_hse06_ev": 0.33, "unpaired_electrons": 2}], "unpaired_electrons_tried_in_either_method": [0, 2], "starts": {"HSE06": 2, "r²SCAN": 17}, "largest_force_ev_per_angstrom": 0.035, "relaxed_positions_of_atoms_that_moved_over_0.15_angstrom": {"Al6": [7.5, 6.33, 5.63], "Al9": [8.67, 9.85, 4.19], "Al10": [6.71, 8.14, 9.76], "Al11": [3.03, 6.8, 6.49], "Al12": [0.64, 3.14, 9.77], "Al15": [9.54, 1.64, 2.46], "Al17": [6.12, 8.23, 6.96], "Al18": [8.65, 5.52, 9.0], "Al20": [2.32, 1.0, 8.41], "Al21": [9.69, 8.01, 9.38], "Al28": [0.54, 2.9, 6.71], "Al30": [2.27, 6.38, 2.93], "Al35": [7.78, 4.15, 3.63], "Al36": [2.8, 4.06, 4.83], "Al37": [5.09, 5.06, 5.45], "Al39": [3.19, 4.21, 7.87], "Al40": [9.25, 1.37, 5.47], "O48": [8.6, 3.0, 4.82], "O51": [5.72, 6.65, 6.06], "O52": [10.13, 8.85, 7.9], "O56": [8.33, 5.66, 7.18], "O57": [3.39, 5.8, 5.15], "O58": [8.46, 5.91, 4.14], "O59": [0.49, 1.44, 0.21], "O62": [7.04, 3.48, 8.1], "O66": [9.4, 3.82, 9.15], "O68": [7.71, 8.02, 5.93], "O69": [8.46, 10.75, 6.18], "O70": [6.84, 4.6, 5.24], "O71": [0.99, 2.13, 8.25], "O75": [1.42, 7.46, 6.29], "O76": [3.44, 8.36, 7.26], "O77": [3.42, 5.96, 8.01], "O80": [1.95, 3.96, 6.47], "O82": [8.12, 7.24, 9.38], "O90": [8.89, 2.09, 7.15], "O92": [5.46, 7.76, 8.62], "O94": [8.22, 2.82, 2.32], "O98": [4.46, 3.85, 6.59], "O104": [9.26, 0.61, 3.84], "O108": [10.26, 6.32, 9.54], "O109": [1.84, 7.83, 9.18], "Ta110": [8.32, 3.81, 6.56]}}, {"charge": "−1", "unpaired_electrons": 1, "carriers": "on or beside the defect", "lowest_of_the_charges_tried_at_fermi_levels": "above 5.34 eV", "formation_energy_in_r2scan_ev": 8.99, "correction_included_in_hse06_ev": 0.0, "bonds_of_the_added_Ta": "O at 1.94, O at 1.95, O at 2.03, O at 2.06, O at 2.25, Al at 2.72 Å", "atoms_with_most_spin": [{"atom": "Ta110", "spin": 0.55}, {"atom": "Al6", "spin": 0.13, "from_the_added_atom_angstrom": 2.6, "bonds": "O at 1.73, O at 1.77, O at 1.81, O at 1.82 Å"}], "unpaired_electrons_tried_in_either_method": [1, 3], "starts": {"HSE06": 1, "r²SCAN": 15}, "largest_force_ev_per_angstrom": 0.01, "relaxed_positions_of_atoms_that_moved_over_0.15_angstrom": {"Al4": [8.77, 8.99, 6.69], "Al9": [8.65, 9.82, 4.15], "Al12": [0.59, 3.13, 9.76], "Al15": [9.51, 1.62, 2.49], "Al18": [8.68, 5.52, 9.06], "Al20": [2.28, 1.06, 8.4], "Al26": [8.21, 2.35, 8.91], "Al28": [0.46, 2.92, 6.68], "Al35": [7.78, 4.17, 3.63], "Al36": [2.75, 4.05, 4.83], "Al40": [9.18, 1.35, 5.5], "O45": [7.4, 9.15, 7.95], "O48": [8.32, 2.89, 4.83], "O55": [8.74, 0.67, 9.26], "O56": [8.32, 5.67, 7.32], "O58": [8.59, 5.88, 3.98], "O59": [0.52, 1.41, 0.17], "O66": [9.33, 3.76, 9.18], "O69": [8.4, 10.67, 6.17], "O70": [6.79, 4.88, 5.25], "O71": [0.95, 2.17, 8.23], "O80": [1.93, 3.92, 6.47], "O82": [8.3, 7.27, 9.47], "O90": [8.85, 2.04, 7.16], "O94": [8.23, 2.82, 2.3], "O98": [4.44, 3.94, 6.57], "O104": [9.24, 0.57, 3.87], "O107": [9.83, 8.87, 5.1], "Ta110": [8.26, 3.79, 6.56]}}]}